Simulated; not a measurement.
{"formula": "CsAg2TcCl8", "space_group": "P-1", "property": "refractive index and optical absorption", "method": {"name": "r²SCAN+rVV10 by independent particles, moved to HSE06's gap, without excitons, local fields, phonons or spin–orbit coupling", "program": "dft", "known_error": "Our tests don't cover a spectrum that fails its checks."}, "notes": ["The remaining notes are on the crystal's structure and ground state.", "Without a U, the gap in r²SCAN+rVV10 of a compound with moments on an open d shell can be several times too narrow.", "r²SCAN+rVV10 can choose the wrong magnetic order, or give one to a crystal that really has none."], "caution": "Some of these results are doubtful; see the notes after them.", "structure": {"cell": {"a": 6.379, "b": 6.649, "c": 7.855, "alpha": 75.88, "beta": 85.89, "gamma": 90.63}, "sites": [["Cs", "1a", 0, 0, 0], ["Ag", "2i", 0.4408, 0.4886, 0.2111], ["Tc", "1g", 0, 0.5, 0.5], ["Cl", "2i", 0.0951, 0.5209, 0.7807], ["Cl", "2i", 0.2728, 0.7451, 0.373], ["Cl", "2i", 0.2344, 0.229, 0.4994], ["Cl", "2i", 0.4931, 0.2106, 0.0596]], "relaxed_in": "r²SCAN+rVV10", "starting_structure": "a calculated one from the Alexandria database"}, "values": {"refractive_index_at_589_nm": null, "onset_of_direct_absorption_at_1_per_μm_eV": null}, "ground_state": {"method": "r²SCAN+rVV10", "program": "dft", "energy_above_hull_meV_per_atom": 53, "magnetic_order": "antiferromagnetic"}, "notes_on_the_results": {"notes": ["The unshifted direct gap is under 0.15 eV. The dipoles grow as one over that gap, and a shift doesn't shrink them, so the absorption near the edge can be far too high. So none of the figures in these notes is given as a value.", "Optical spectrum by independent particles, in the DFT code with r²SCAN+rVV10, without excitons, local fields, phonons or spin–orbit coupling. Every transition is moved up by 0.49 eV, which makes the least direct gap 0.60 eV, as in HSE06. That is also its band gap, to within 0.02 eV.", "The transition across r²SCAN+rVV10's least direct gap is weak: its Kane energy 2|p|²/m is 0.10 eV, as a mean over polarisations. No transition at that point up to 3.0 eV higher has a mean Kane energy of 1 eV. But absorption is strong just above that gap, from transitions at other k-points, so this one doesn't describe the edge, which is given no Kane energy.", "Averaged over polarisations, absorption reaches 1 per μm (10⁴ cm⁻¹) at 0.60 eV, which is 0.02 eV above the band gap of 0.58 eV, and 10 per μm at 0.61 eV. At 589 nm (2.10 eV) it is 2.8 per μm.", "Some polarisation reaches 1 per μm at 0.60 eV, and at 0.90 eV all of them do, a spread of 0.30 eV. The first polarisation lies at 47° from c and the last at 23° from a, 40° apart.", "Up to 8 eV, the mean ε₂, smoothed by 0.1 eV, has 6 peaks, of which the lowest in energy and the most prominent are 15 at 0.7 eV, 1.7 at 2.6 eV, 2.2 at 3.9 eV and 2.7 at 6.6 eV.", "With the ions held, the mean permittivity is 10.24 in the static limit, for a long-wave index of 3.20 and a birefringence of 1.928. At 589 nm the mean refractive index is 1.90 (1.45 at 22° from b, 2.05 at 38° from c and 2.12 at 10° from a), with a birefringence of 0.669. That photon's energy lies above the direct gap, so the index there is the real part of a complex one, and can change fast with the wavelength. The mean index rises by 0.4281 from 656 to 486 nm, for an Abbe number of 2.1, which doesn't count, since the crystal absorbs at or near those wavelengths.", "Sunlight (AM1.5G) offers 63.4 mA/cm² above the band gap of 0.58 eV, of which a film 500 nm thick on a mirror, with no reflection at its front, absorbs 58.7. With only the radiative loss of a perfect absorber with that gap, the film's efficiency would be 16.7%.", "The shift exceeds the gap that it corrects, so the strength of the absorption near the edge is uncertain. In a magnet one shift for all transitions is crude, and those within an ion's own shell, which colour many such crystals, are missing."]}, "run_times": {"this_property": ["HSE06 single point with band energies, 3 runs (24 atoms, 12 k-points, spin-polarised): from 46 s to 90 s (both of those: bands at 12 k-points) on 32 vCPUs, summing to 3.3 min.", "PBEsol+U single point, 6 runs (24 atoms, 8 k-points, spin-polarised): 19 to 41 s each on 4 vCPUs (Intel Xeon), summing to 2.8 min.", "PBEsol+U search for the lowest filling of the orbitals (24 atoms, 8 k-points, spin-polarised, light settings): 35 s on 4 vCPUs (Intel Xeon).", "r²SCAN+rVV10 single point with independent-particle optics (24 atoms, 150 k-points, 243 bands, k·p interpolation between the k-points, spin-polarised): 7.6 min on 16 vCPUs (Intel Xeon).", "r²SCAN+rVV10 single point with independent-particle optics (24 atoms, 150 k-points, 1 k-point for the optics, 41 empty bands, spin-polarised): 6.3 min on 16 vCPUs (Intel Xeon).", "Together these used 5.7 vCPU-hours."]}}